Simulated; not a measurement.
{"formula": "SrCaNi(PO4)2", "space_group": "P-1", "property": "magnetic ground state among collinear orders", "method": {"name": "r²SCAN+U (U = 2.4 eV on Ni)", "program": "dft", "known_error": "On oxides and halides with a U in our tests, it told rightly whether a magnet has a net moment or is an antiferromagnet in 158 of 184, missed measured ordered moments by 0.3 μB on average, and gave an order to 10 of 11 that really have none. Its competing phases and elements may have used one too. Put on one zero, their energies agreed within 0.13 meV per atom in nine of ten, but about one magnetic run in fifty ended in another state."}, "notes": ["The moments are spins alone, and a site's is that within a sphere whose radius is about 0.4 of its atom's shortest bond.", "A label such as O3 counts that element's sites, in the structure's order.", "In our tests on oxides of divalent Mn or Ni, the gap in r²SCAN with a U was mostly too narrow, by up to 1.8 eV."], "caution": "Some of these results are doubtful; see the notes after them.", "values": {"magnetic_order": "antiferromagnetic", "kind_of_order_is_decided_in_this_method": true, "net_moment_μB_per_formula_unit": 0.0, "site_moments_μB": {"Ni": [1.71, -1.71], "O3": [0.05, -0.05]}, "list_of_orders": [{"order": "the ground state's order (spins opposed in none of the Ni–Ni pairs at 3.10 Å, all at 4.54 Å, all at 4.72 Å and all at 7.85 Å)", "energy_meV_per_magnetic_atom": -1.3}, {"order": "spins opposed in none of the Ni–Ni pairs at 3.10 Å, all at 4.54 Å, all at 4.72 Å and none at 7.85 Å", "energy_meV_per_magnetic_atom": -1.3}, {"order": "spins opposed in none of the Ni–Ni pairs at 3.10 Å, none at 4.54 Å, all at 4.72 Å and none at 7.85 Å", "energy_meV_per_magnetic_atom": -1.2}, {"order": "spins opposed in none of the Ni–Ni pairs at 3.10 Å, none at 4.54 Å, all at 4.72 Å and all at 7.85 Å", "energy_meV_per_magnetic_atom": -1.2}, {"order": "spins opposed in all of the Ni–Ni pairs at 3.10 Å, all at 4.54 Å, none at 4.72 Å and all at 7.85 Å", "energy_meV_per_magnetic_atom": -0.1}, {"order": "parallel spins", "energy_meV_per_magnetic_atom": 0}]}, "structure": {"cell": {"a": 5.627, "b": 6.855, "c": 9.312, "alpha": 109.12, "beta": 101.34, "gamma": 98.41}, "sites": [["Sr", "2i", 0.23, 0.1931, 0.4343], ["Ca", "2i", 0.5139, 0.4238, 0.164], ["Ni", "2i", 0.1425, 0.852, 0.0585], ["P", "2i", 0.1134, 0.5827, 0.2746], ["P", "2i", 0.3434, 0.0339, 0.7998], ["O", "2i", 0.0838, 0.4095, 0.1109], ["O", "2i", 0.1094, 0.4578, 0.6596], ["O", "2i", 0.1335, 0.9666, 0.8737], ["O", "2i", 0.1452, 0.7997, 0.2578], ["O", "2i", 0.2353, 0.0048, 0.6301], ["O", "2i", 0.3541, 0.5664, 0.3797], ["O", "2i", 0.4557, 0.0999, 0.1906], ["O", "2i", 0.4887, 0.2646, 0.905]], "relaxed_in": "r²SCAN+U (U = 2.4 eV on Ni)", "starting_structure": "a calculated one from the Materials Project"}, "ground_state": {"method": "r²SCAN+U", "program": "dft", "energy_above_hull_meV_per_atom": 22}, "notes_on_the_results": {"notes": ["By their coarse meshes of k-points, the list's energies can be several meV off.", "Spins are parallel out to 3.10 Å, and opposed in all of the Ni–Ni pairs at 4.54 Å and in all at 4.72 Å. The spins form alternating (110) layers, 3.7 Å apart.", "This is the lowest state found from 17 collinear starts. The list's distances and energies, per Ni, are from rougher runs with fewer k-points, on the structure relaxed from parallel spins. With the full k-points, and relaxed only where that promised a gain, this state lies 1.3 meV per Ni below parallel spins. Relaxing this order promised next to no gain, so its structure is the one to which the parallel start relaxed. The list leaves out further states, from −0.2 up."]}}